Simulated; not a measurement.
{"subject": "ZnO with Mg on 1.39% of the Zn sites (5.9×10²⁰ cm⁻³)", "series": ["Dopants on 1.39% of the Zn sites of ZnO (5.9×10²⁰ cm⁻³)", "Mg on Zn in ZnO"], "host": {"name": "ZnO", "space_group": "P6_3mc", "conventional_vectors_ang": {"a": [3.235, 0.0, 0.0], "b": [-1.618, 2.802, 0.0], "c": [0.0, 0.0, 5.212]}, "about": "Its lattice was relaxed beforehand in our DFT code, with r²SCAN.", "conduction_edge_at": "Γ", "valence_edge_at": "Γ"}, "cell": {"about": "One neutral dopant in a periodic cell with the undoped lattice, so the dopants form an ordered array, all of them substitutional, with no pairs, clusters or compensating defects. It doesn't show whether so much can be dissolved, or how much of it would be active in a real sample. In particular, one neutral dopant can't form a negative DX centre by taking another's electron.", "formula": "Zn71O72Mg", "nearest_dopants_apart_ang": 11.2, "vectors_ang": [[-9.706, -5.604, 0.0], [-9.706, 5.604, 0.0], [0.0, 0.0, -15.635]]}, "structure": {"method": "r²SCAN in VASP 6.6.1 (our patched build), on a k-mesh of 3×3×3, through Γ, with our own optimiser. PBEsol first relaxed 6 starts with no symmetry in a cell of 72 atoms: the dopant on its site, with its neighbours moved out or in, with a bond broken in either of two ways, and shaken. r²SCAN then relaxed the lowest few there, each with the symmetry that it nearly had, and the best once more with no symmetry and a bond stretched. The lowest, and up to three others that might be lower at this concentration, were then relaxed in this cell. A form with less symmetry is taken only if it's lower by about 0.03 eV. In r²SCAN, a dopant whose valence differs from the replaced atom's began with a moment, and unless one is given lost it, or was lower without it. A hybrid's own relaxation, which wasn't run, might trap a carrier that this leaves free.", "site": "Zn site, beside 4 O", "point_group": "3m", "keeps_the_site's_symmetry": true, "dopant's_move_ang": 0.01, "bonds_ang": ["O 1.956", "O 1.956", "O 1.956", "O 1.964"], "the_replaced_atom's_bonds_ang": ["O 1.971", "O 1.971", "O 1.971", "O 1.978"], "atoms_near_the_dopant_ang": ["Mg 0.000 0.000 0.000", "O 1.608 -0.928 -0.613", "O -1.608 -0.928 -0.613", "O 0.000 1.857 -0.613", "O 0.000 0.000 1.964", "Zn -1.624 -0.938 -2.592", "Zn 0.000 1.876 -2.592", "Zn 1.624 -0.938 -2.592", "Zn -1.611 -0.930 2.615", "Zn 0.000 1.860 2.615", "Zn 1.611 -0.930 2.615", "O 0.000 0.000 -3.210", "Zn -3.235 -0.007 0.005", "Zn 1.624 -2.798 0.005", "Zn -1.624 -2.798 0.005", "Zn 1.612 2.805 0.005", "Zn -1.612 2.805 0.005", "Zn 3.235 -0.007 0.005", "O 0.000 -3.732 -0.618", "O 3.232 1.866 -0.618", "O -3.232 1.866 -0.618", "O -3.234 -0.001 1.986", "O 1.618 -2.800 1.986", "O -1.618 -2.800 1.986", "O 1.616 2.801 1.986", "O -1.616 2.801 1.986", "O 3.234 -0.001 1.986"]}, "lattice_strain": {"method": "r²SCAN in VASP 6.6.1 (our patched build): the doped cell's stress, less the undoped cell's and corrected for the plane waves' cutoff and the forces left on its atoms, over the host's stiffness. This is the strain that would free the cell, to first order, averaged over the dopant's orientations. It includes the free carriers' own effect. The bands below are at the undoped lattice, and the gap's further change is the undoped host's under this strain, in r²SCAN.", "known_error": "Against measured lattices, for 17 dopants in Si, Ge, diamond, GaAs, GaSb and two oxides, the median error in the strain over the dopants' density was 0.25 Å³, or 9%, with every sign right, which passed our check. In those oxides, Nb's in SrTiO₃ was 1% too large, and Sn's in In₂O₃ 37% too small. It has no layered host.", "mean_linear_strain_percent": -0.005, "by_axis_percent": {"across c": 0.007, "along c": -0.03}, "linear_strain_over_the_dopants'_density_ang3": -0.09, "gap's_further_change_eV": 0.001}, "bands": {"method": "Each method is a self-consistent run in VASP 6.6.1 (our patched build) on the structure above, with a Gaussian smearing of 0.08 eV and no spin–orbit coupling. Our own script unfolds its orbitals by projecting them on the host's Bloch states. A doped cell's band edge is where most of the weight of the host's edge state has gone, so the dopant's own states may lie in the gap beyond it. Where the dopant splits degenerate states, an edge or valley is the mean of those that fold onto one k-point of the cell. Changes are from the same cell with no dopant, and an edge's own shift is against the mean potential at the cores of the host's atoms beyond the dopant's neighbours. A share on an atom is that of the weight within all the atoms' spheres. Carriers count as free where over half of their orbital (or 35%, if that gives a whole number of them) lies on the host's few states nearest the edge, or nearly all on its nearest dozen, and the edge itself holds some. Two filled orbitals that share one such state evenly count as one. The plane waves reach 430 eV, with the PAW files Mg_GW, O_GW and Zn_GW. The array folds host states near the conduction edge onto each other, and the dopant's self-consistent potential mixes them. The scattering potential is the root-mean-square matrix element between those that first become nearly level, about 0.54 eV from the edge and 0.40 Å⁻¹ apart, times the cell's volume. Where a second band is nearly level at the same wavevector, the mean includes the element with it too, which may be zero by symmetry. In the Born approximation the rate of scattering between them goes as its square. It isn't a mobility, and says nothing of scattering between other states. It's left out where the dopant mixes them strongly with further levels.", "known_error": "For 11 isovalent dopants in tetrahedral hosts and In₂O₃, HSE06's change of gap, with the lattice free, always had the measured sign, and a median error of 0.02 eV, or 18% (15 to 34% in the meta-GGAs). It missed our check on the differences between one host's dopants. In our tests on F in ZnO and Al in Si, a cutoff of 620 eV with finer grids moved the meta-GGAs' change of gap, Fermi level and mass by at most 1%. For Al in 54 atoms of Si, a finer k-mesh moved HSE06's by 3%, 1% and under 1%. The array's shape matters. For 147 dopants in two shapes of cell, scaled to one concentration, r²SCAN's change of gap differed by a median of 0.012 eV (28% of it), and for one in ten by over 0.04 eV, or more than its own size.", "r²SCAN, a meta-GGA": {"k_mesh": "3×3×3, through Γ", "spin": "It was run without spin.", "outcome": "It gives no free carriers.", "undoped_gap_eV": 1.232, "gap_change_eV": 0.034, "conduction_edge": {"shift_eV": 0.02, "weight_kept_percent": 100, "on_the_dopant_percent": 0.3}, "valence_edge": {"shift_eV": -0.014, "weight_kept_percent": 99, "on_the_dopant_percent": 0.0}, "gap_between_the_cell's_filled_and_empty_bands_at_the_k_points_run_eV": 1.264, "conduction_band_at_the_level_that_one_electron_for_each_dopant_would_reach": {"slope_over_the_undoped_band's": 1.0, "with_only_the_seven_nearest_put_down_to_the_array": 1.0, "with_the_array's_own_slowing": 1.0, "weight_kept_percent": 100, "on_the_dopant_percent": 0.2, "on_the_replaced_atom_when_undoped_percent": 0.6}, "scattering_potential_for_electrons_eV_ang3": 27.0}, "TASK, a meta-GGA made for band gaps": {"k_mesh": "3×3×3, through Γ", "spin": "It was run without spin.", "outcome": "It gives no free carriers.", "undoped_gap_eV": 2.066, "gap_change_eV": 0.04, "conduction_edge": {"shift_eV": 0.028, "weight_kept_percent": 100, "on_the_dopant_percent": 0.2}, "valence_edge": {"shift_eV": -0.013, "weight_kept_percent": 99, "on_the_dopant_percent": 0.0}, "gap_between_the_cell's_filled_and_empty_bands_at_the_k_points_run_eV": 2.105, "conduction_band_at_the_level_that_one_electron_for_each_dopant_would_reach": {"slope_over_the_undoped_band's": 1.0, "with_only_the_seven_nearest_put_down_to_the_array": 1.0, "with_the_array's_own_slowing": 1.0, "weight_kept_percent": 100, "on_the_dopant_percent": 0.1, "on_the_replaced_atom_when_undoped_percent": 0.7}, "scattering_potential_for_electrons_eV_ang3": 36.0}, "LAK, a meta-GGA made for gaps and bonding": {"k_mesh": "3×3×3, through Γ", "spin": "It was run without spin.", "outcome": "It gives no free carriers.", "undoped_gap_eV": 1.463, "gap_change_eV": 0.032, "conduction_edge": {"shift_eV": 0.018, "weight_kept_percent": 100, "on_the_dopant_percent": 0.3}, "valence_edge": {"shift_eV": -0.014, "weight_kept_percent": 99, "on_the_dopant_percent": 0.0}, "gap_between_the_cell's_filled_and_empty_bands_at_the_k_points_run_eV": 1.494, "conduction_band_at_the_level_that_one_electron_for_each_dopant_would_reach": {"slope_over_the_undoped_band's": 1.0, "with_only_the_seven_nearest_put_down_to_the_array": 1.0, "with_the_array's_own_slowing": 1.0, "weight_kept_percent": 100, "on_the_dopant_percent": 0.2, "on_the_replaced_atom_when_undoped_percent": 0.7}, "scattering_potential_for_electrons_eV_ang3": 26.0}, "no_result": {"HSE06": "It wasn't run in this cell."}, "agreement": "The methods agree on the number of free carriers. At the undoped lattice the gap widens in r²SCAN, TASK and LAK."}, "run_times": ["PBEsol relaxation of a doped cell in VASP, 6 runs (72 atoms): 500 to 748 s each on 8 vCPUs (AMD EPYC, Intel Xeon).", "r²SCAN relaxation of a doped cell in VASP, 3 runs (72 to 144 atoms): 1,693 to 4,080 s each on 32 vCPUs (AMD EPYC).", "r²SCAN bands of the doped cell in VASP (144 atoms): 2,825 s on 32 vCPUs (AMD EPYC).", "r²SCAN bands of the undoped cell in VASP (144 atoms): 1,694 s on 32 vCPUs (AMD EPYC).", "TASK bands of the doped cell in VASP (144 atoms): 5,285 s on 32 vCPUs (AMD EPYC).", "TASK bands of the undoped cell in VASP (144 atoms): 2,910 s on 32 vCPUs (Intel Xeon).", "LAK bands of the doped cell in VASP (144 atoms): 2,267 s on 32 vCPUs (Intel Xeon).", "LAK bands of the undoped cell in VASP (144 atoms): 3,335 s on 32 vCPUs (AMD EPYC).", "r²SCAN stress of the doped cell in VASP (144 atoms): 3,601 s on 32 vCPUs (AMD EPYC).", "r²SCAN stress of the undoped cell in VASP (144 atoms): 1,878 s on 32 vCPUs (Intel Xeon)."]}